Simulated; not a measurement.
{"formula": "Nb2AlC", "space_group": "P6_3/mmc", "property": "relaxed structure and ground state", "method": {"name": "AM05", "program": "VASP 6.6.1", "in_general": "The crystal is relaxed with density functional theory in VASP, a plane-wave PAW code, using AM05, a GGA functional, with spin. DFT starts from a learned potential's guess (PET-MAD or PET-OMat) where that lies near the starting structure, and from the starting structure too where the guess goes far. A few collinear magnetic orders are tried wherever a moment survives, and the relaxation keeps the starting symmetry unless such an order lowers it. All this is at 0 K, for perfectly ordered crystals, without zero-point energy, spin–orbit coupling, a Hubbard U or long-range dispersion forces. VASP gives the energies, forces and stresses, and our own optimiser moves the atoms and the cell, with the stress corrected for the finite cutoff."}, "values": {"volume_Å3_per_atom": 14.27, "density_g_per_cm3": 6.54, "band_gap_eV": 0.0, "magnetic_order": "none"}, "structure": {"cell": {"a": 3.083, "c": 13.869}, "sites": [["Nb", "4f", "1/3", "2/3", 0.5889], ["Al", "2c", "1/3", "2/3", 0.25], ["C", "2a", 0, 0, 0]], "relaxed_in": "AM05", "starting_structure": "a calculated one from the Materials Project", "before_relaxation": {"space_group": "P6_3/mmc", "cell": {"a": 3.123, "c": 13.938}, "sites": [["Nb", "4f", "1/3", "2/3", 0.5897], ["Al", "2c", "1/3", "2/3", 0.25], ["C", "2a", 0, 0, 0]]}}, "notes_on_the_results": {"notes": ["Relaxed Nb₂AlC: space group P6_3/mmc, 8 atoms in the primitive cell, 14.27 Å³ per atom, 6.54 g/cm³", "Neighbours: Nb has 3 C at 2.17 Å, 3 Al at 2.86 Å and 9 Nb (3 at 3.04 and 6 at 3.08 Å). Al has 6 Nb at 2.86 Å and 6 Al at 3.08 Å [anticuboctahedron]. C has 6 Nb at 2.17 Å [CNb₆ octahedron].", "Elemental C couldn't be calculated in AM05, so there is no formation energy.", "Magnetism: no moments. No lower state came from starting with parallel spins.", "Band gap (AM05): none, so it is a metal. The density of states at the Fermi level, averaged over about 0.1 eV, is 0.42 per eV per atom."]}, "run_times": {"this_calculation": ["VASP, AM05 single point, 4 runs (8 atoms): from 16 s (300 k-points, light settings) to 87 s (300 k-points, spin-polarised, light settings) on 16 vCPUs, summing to 2.7 min.", "The learned potential PET-OMat, finite-difference Hessian to precondition DFT's relaxation, 2 runs (8 atoms): 12 s each on 4 vCPUs (AMD EPYC).", "VASP, AM05 relaxation, 2 runs (8 atoms): 80 s (507 k-points, 3 steps) and 85 s (300 k-points, 5 steps) on 16 vCPUs.", "VASP, AM05 single point with band energies (8 atoms, 507 k-points, bands at 114 k-points): 53 s on 16 vCPUs (AMD EPYC).", "Together these used 1.7 vCPU-hours."]}}